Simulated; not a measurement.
{"formula": "Zr3NiRh2Ga3", "space_group": "P-62m", "property": "electric field gradients and quadrupole couplings", "method": {"name": "r²SCAN", "program": "our DFT code", "known_error": "In our tests on 74 crystals, 83 quadrupole couplings of various elements lay typically 10% from the measured ones, and within 25% four times in five, though small ones can be far off."}, "notes": ["The gradients are for atoms at rest. Vzz is the tensor's principal value of largest size. A coupling is the size of eQVzz/h, for the isotope's tabulated quadrupole moment Q (Stone, IAEA, INDC(NDS)-0833, 2021).", "The gradient at Ni is less sure than the known error says. In our repeats of gradients over 0.3 × 10²¹ V/m² that passed our other checks, our DFT code's and VASP's sizes differed by over a quarter at 17 of 48 sites of Ni and 12 of 44 of Ir, against 4% of all others."], "caution": "Some of these results are doubtful; see the notes after them.", "structure": {"cell": {"a": 7.093, "c": 3.403}, "sites": [["Zr", "3f", 0.399, 0, 0], ["Ni", "1a", 0, 0, 0], ["Rh", "2d", "1/3", "2/3", 0.5], ["Ga", "3g", 0.7456, 0, 0.5]], "relaxed_in": "r²SCAN", "starting_structure": "a calculated one from the Open Quantum Materials Database"}, "values": {"sites": {"Zr": {"Vzz_1e21_V_per_m2": 4.51, "asymmetry": 0.22, "isotope": "91Zr", "quadrupole_coupling_size_MHz": 19.2, "highest_NQR_line_MHz": 5.7}, "Ni": {"Vzz_1e21_V_per_m2": 3.22, "asymmetry": 0.0, "isotope": "61Ni", "quadrupole_coupling_size_MHz": 12.6, "highest_NQR_line_MHz": 6.3}, "Rh": {"Vzz_1e21_V_per_m2": 17.0, "asymmetry": 0.0}, "Ga": {"Vzz_1e21_V_per_m2": -3.57, "asymmetry": 0.76, "Vzz_axis": "at right angles to c", "isotope": "69Ga", "quadrupole_coupling_size_MHz": 14.8, "highest_NQR_line_MHz": 8.06}}}, "ground_state": {"method": "r²SCAN", "program": "our DFT code", "energy_above_hull_meV_per_atom": 0, "magnetic_order": "none"}, "notes_on_the_results": {"notes": ["By Löwdin's projections, Ga's p orbital along the axis of Vzz holds 0.91 electrons, and the two across it 0.81 each on average. These counts move charge from anions to cations, so they compare only between sites with like neighbours, and to about 0.03 electron. In our tests an imbalance of under 0.2 electron followed the gradient poorly.", "At Zr, Ni and Rh, a coarser mesh of k-points may change the gradient by up to a quarter, or by 0.04 × 10²¹ V/m² where it is small."]}, "run_times": {"this_property": ["Our DFT code, r²SCAN single point with electric field gradients (9 atoms, 3,456 k-points): 27 s on 16 vCPUs (AMD EPYC).", "Our DFT code, r²SCAN single point with electric field gradients (9 atoms, 1,539 k-points): 45 s on 4 vCPUs (AMD EPYC).", "Our DFT code, r²SCAN single point (9 atoms, 735 k-points): 39 s on 4 vCPUs (AMD EPYC).", "Together these used 13 vCPU-minutes."]}}